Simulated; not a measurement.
{"formula": "K3Zn2NiF9", "space_group": "P-3m1", "property": "magnetic ordering temperature, exchange couplings and magnons", "method": {"name": "r²SCAN+U (U = 2.4 eV on Ni) fit to collinear orders' energies, with a classical Monte Carlo", "program": "The DFT code and UppASD 6.0.2", "known_error": "On oxides and fluorides with a U it was mostly too low, and came within a quarter of the measured ordering temperature for 7 of 9 in our first test but only 1 of 11 in a second, where it gave 0.1 to 2 times the measured one, and it was far too high for a ferromagnetic iodide."}, "notes": ["These values belong to the calculated collinear order, which may well not be the real one, and another order would have others.", "The couplings are from the energies of collinear orders, with the relaxed crystal held. 6 runs were made, in cells of up to 30 atoms. The k-meshes have 24 to 36 points.", "They are fitted to E = −Σ J e·e over pairs of unit vectors, so a positive J favours parallel spins. There are 3 couplings, out to 9.0 Å, which take in those of longer bonds. They have as many terms as there are energies, so nothing tests the fit.", "The model leaves out anisotropy, which can hold a collinear order against a small gain.", "The Curie–Weiss temperature is much rougher than an ordering temperature, and can have the wrong sign where couplings compete.", "A coupling's neighbours are the number of such pairs that an atom of its first site has, on average.", "With the same couplings, quantum spins S would have mean-field and Curie–Weiss temperatures (S + 1)/S times as large as these classical ones.", "With a U the couplings and magnons may still be too strong. Classical spins order too low, which can hide that in the temperature.", "The remaining notes are on the crystal's structure and ground state.", "In our tests on five chlorides and bromides, the gap in r²SCAN with a U was up to 1.5 eV too narrow. We have tested no fluoride, whose gap may be several eV too narrow.", "r²SCAN+U can choose the wrong magnetic order, or give one to a crystal that really has none."], "caution": "Some of these results are doubtful; see the notes after them.", "structure": {"cell": {"a": 5.705, "c": 6.988}, "sites": [["K", "1a", 0, 0, 0], ["K", "2d", "1/3", "2/3", 0.3343], ["Zn", "2d", "1/3", "2/3", 0.8325], ["Ni", "1b", 0, 0, 0.5], ["F", "3e", 0.5, 0, 0], ["F", "6i", 0.166, 0.834, 0.6656]], "relaxed_in": "r²SCAN+U (U = 2.4 eV on Ni)", "starting_structure": "a calculated one from the Alexandria database"}, "values": {"neel_temperature_K": null, "mean_field_temperature_K": null, "curie_weiss_temperature_K": -11, "model_keeps_the_order": false, "magnon_bandwidth_meV": null, "mean_spins_with_what_they_induce_μB": {"Ni": 2.0}, "chief_couplings": [{"pair": "Ni–Ni", "distance_Å": 5.71, "neighbours": 6, "spins": "67% opposed", "J_meV": -0.46}, {"pair": "Ni–Ni", "distance_Å": 6.99, "neighbours": 2, "spins": "opposed", "J_meV": -0.01}, {"pair": "Ni–Ni", "distance_Å": 9.02, "neighbours": 12, "spins": "33% opposed", "J_meV": 0.0}]}, "ground_state": {"method": "r²SCAN+U", "program": "dft", "energy_above_hull_meV_per_atom": 2, "magnetic_order": "antiferromagnetic"}, "notes_on_the_results": {"notes": ["All of one atom's couplings add up to: Ni +0.93 meV. In such a sum each counts as positive where it favours this order. In the model, parallel spins lie 1.9 meV per spin above this order, with the structure held.", "Cooled in UppASD, the model ends in a spiral or canted state, 0.23 meV per spin below this order. That gain is 33.1% of the cooled state's energy. In that state the Ni–Ni pairs at 5.71 Å that are parallel in this order have a mean cosine of −0.50, and the Ni–Ni pairs at 5.71 Å that are opposed in this order have a mean cosine of −0.50.", "In a classical Monte Carlo (UppASD) the cooled state orders at 1.7 K, against 5.4 K in mean field. Since that state isn't the collinear order that was calculated, neither of its temperatures is given as a value. In one direction its order has next to no stiffness, since its layers or chains are hardly coupled or since couplings cancel, and a lone layer or chain of such spins never quite orders. So the Monte Carlo's figure is only an estimate: the temperature at which the order spreads across the finite sample that was simulated, or across one of its layers. Whether and where the real crystal orders would depend on its anisotropy and on quantum fluctuations, which are left out."]}, "run_times": {"this_property": ["r²SCAN+U single point, 4 runs (30 atoms, 24 k-points, spin-polarised): 13 to 21 s each on 16 vCPUs (Intel Xeon), summing to 66 s.", "r²SCAN+U single point, 2 runs (30 atoms, 36 k-points, spin-polarised): 19 s each on 4 vCPUs (Intel Xeon).", "UppASD, classical Heisenberg Monte Carlo temperature scan with the model's ground state (2 spins and 20 couplings per cell, supercells of some thousands of spins): 43 s on 16 vCPUs (AMD EPYC).", "Together these used 32 vCPU-minutes."]}}